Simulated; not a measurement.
{"material": "amorphous Zr₄₅Hf₃₇La₁₈ oxynitride with 37% N", "family": "amorphous high-κ oxides", "design": {"base": "Zr", "second": "Hf", "second_percent": 37, "third": "La", "third_percent": 18, "fourth": null, "fourth_percent": 0, "nitrogen": 37}, "nominal_atomic_percent": {"Hf": 14.17, "La": 6.89, "N": 22.83, "O": 38.88, "Zr": 17.23}, "method": "One cell of this glass, which learned potentials quenched from the melt and DFT then relaxed. One cell's values scatter about the glass's. Springs kept the hot anions from pairing. So fast a quench leaves more disorder than a real glass has, and the composition may really crystallise or unmix. VASP then calculated the cells in r²SCAN+rVV10 at one k-point, without spin. A cell counts as relaxed if no force is over 0.15 eV/Å. A learned potential proposes how the ions follow a strain or a field, and directions in which it slides are pinned. That can leave one cell's modulus a fifth too high. The moduli are Voigt's averages, an upper bound. Neighbours are counted within 1.32 times the cation's usual distance to its three nearest anions, and their means are over the cations. The mean bond length averages each kind of bond's median. The formation energy is from the elements' crystals and molecules, whose runs had their own cutoff and k-meshes, with no correction. The electrons' responses are plain r²SCAN's. The spectrum is of independent electrons on a finer mesh, with the empty bands raised by HSE06's shift. Tauc's line is fitted where α is 30,000 to 200,000 per cm, and no gap is given where it ends well below the cells' lowest transitions. The index is at 633 nm, from ε∞ in a finite field, with that spectrum's dispersion.", "check_against_measurements": {"summary": "Against measurements on dense films and bulk glasses of oxides and oxynitrides, this method's mean error, and its root-mean-square error in a change, were: density 1% low and 5% (45 cases); Young's modulus 18% low and 21% (29 cases); index 1% high and 3% (34 cases); dielectric constant κ 3% low and 37% (76 cases); Tauc gap 13% low and 23% (31 cases, and 1 with no value). Over amorphous materials of all sorts, they were 1% high and 2% for 50 bond lengths, and 1% high and 13% for 53 coordination numbers. No formation energy or thermal conductivity was compared.", "properties": {"density": {"bar": "met", "least_change_taken_as_resolved": "12%"}, "Young's modulus": {"bar": "missed, with an error in a change of 21% (23% among films), against a bar of 11% and 64% for predicting no change", "least_change_taken_as_resolved": "26%"}, "refractive index": {"bar": "missed, with an error in a change of 4.1% among films, against a bar of 3.5% and 19% for predicting no change", "least_change_taken_as_resolved": "7%"}, "dielectric constant κ": {"bar": "missed, with an error in a change of 37% (45% among films), against a bar of 15% and 90% for predicting no change", "least_change_taken_as_resolved": "57%"}, "Tauc gap": {"bar": "missed, with an error in a change of 23%, against a bar of 9% and 39% for predicting no change", "least_change_taken_as_resolved": "26%"}, "mean bond length": {"bar": "missed, with an error in a change of 2.7% among films, against a bar of 2% and 22% for predicting no change", "least_change_taken_as_resolved": "4%"}, "mean coordination number": {"bar": "missed, with an error in a change of 13% (15% among films), against a bar of 10% and 69% for predicting no change", "least_change_taken_as_resolved": "17%"}}}, "known_limit": "In the comparison with measurements, five of nine films with much La or Zr had a calculated κ of 1.6 to 1.8 times the measured one, though two of LaLuO₃ had a third too little. So a rise in κ that comes from adding either may not be real.", "atoms_in_the_cell": {"Hf": 14, "La": 7, "N": 23, "O": 38, "Zr": 17}, "density_g_per_cm3": 7.222, "youngs_modulus_gpa": 141.607, "mean_coordination": 6.026, "mean_bond_length_angstrom": 2.208, "formation_energy_ev_per_atom": -2.933, "bulk_modulus_gpa": 132.288, "shear_modulus_gpa": 53.575, "failures": [], "structure_from_the_learned_potential": {"cubic_cell_side_angstrom": 11.106, "positions_angstrom": {"Hf": [[10.505, 8.065, 3.048], [3.936, 2.964, 6.852], [3.315, 0.176, 1.024], [0.188, 11.032, 2.647], [9.893, 0.022, 5.76], [0.936, 9.051, 0.18], [7.004, 2.166, 6.202], [6.631, 1.606, 0.806], [6.078, 4.517, 9.382], [0.428, 2.64, 0.139], [6.911, 6.843, 2.91], [8.813, 4.391, 0.992], [5.054, 10.731, 6.436], [10.662, 5.357, 9.612]], "La": [[0.749, 5.806, 5.768], [8.278, 5.303, 6.651], [3.883, 3.851, 1.003], [2.865, 5.794, 9.112], [3.213, 7.971, 2.899], [5.007, 7.356, 6.481], [1.548, 0.365, 8.473]], "N": [[1.254, 4.632, 10.731], [10.747, 9.678, 9.768], [8.021, 2.629, 2.012], [7.507, 10.866, 1.51], [6.55, 9.329, 6.811], [10.016, 1.162, 3.841], [7.021, 7.682, 0.976], [10.279, 9.475, 1.53], [0.458, 9.419, 4.187], [5.368, 5.334, 3.044], [5.204, 3.323, 5.186], [6.064, 0.957, 7.707], [6.207, 0.709, 4.833], [5.325, 2.268, 2.227], [5.073, 10.999, 11.001], [8.787, 1.216, 6.989], [10.776, 3.679, 1.86], [2.436, 3.94, 6.055], [5.767, 2.719, 10.398], [9.337, 9.619, 7.127], [8.062, 3.412, 4.932], [3.374, 1.065, 5.875], [8.588, 10.127, 4.522]], "O": [[10.069, 5.992, 0.495], [3.258, 2.134, 8.67], [7.413, 3.478, 7.965], [2.116, 7.895, 10.101], [6.923, 6.781, 5.316], [3.955, 10.458, 8.298], [9.529, 7.043, 9.244], [3.122, 6.515, 5.028], [8.134, 5.144, 2.753], [8.646, 7.69, 3.631], [0.055, 6.189, 3.552], [4.334, 7.612, 8.643], [1.233, 9.365, 7.135], [1.835, 10.097, 1.734], [8.358, 0.934, 9.851], [7.539, 5.182, 10.722], [10.683, 0.87, 0.83], [5.577, 8.392, 3.174], [3.754, 9.326, 5.438], [4.681, 4.617, 7.873], [2.661, 5.442, 2.422], [0.721, 6.406, 8.196], [2.331, 10.464, 10.451], [1.839, 0.631, 3.743], [9.711, 3.554, 10.439], [4.083, 8.678, 0.778], [6.861, 6.371, 8.497], [9.795, 7.123, 6.31], [7.844, 9.343, 9.832], [4.306, 10.777, 2.695], [11.095, 3.683, 4.988], [0.68, 0.76, 6.199], [10.032, 4.294, 7.972], [1.04, 7.57, 1.628], [4.612, 5.314, 10.53], [2.35, 1.921, 0.647], [0.061, 1.891, 9.287], [2.886, 2.959, 3.521]], "Zr": [[7.758, 10.563, 8.123], [7.722, 7.245, 10.14], [4.88, 1.151, 9.341], [0.75, 5.475, 1.628], [3.814, 9.056, 9.865], [6.586, 3.689, 3.396], [8.221, 8.482, 5.637], [4.361, 1.349, 3.908], [9.257, 2.435, 8.655], [10.741, 8.405, 8.086], [1.525, 2.331, 5.003], [9.28, 10.521, 0.021], [5.977, 9.389, 1.403], [9.695, 3.147, 3.625], [3.722, 4.723, 4.235], [1.95, 10.258, 5.387], [7.861, 0.483, 3.425]]}}, "structure_relaxed_by_dft": {"cubic_cell_side_angstrom": 11.102, "positions_angstrom": {"Hf": [[10.492, 8.085, 3.057], [3.927, 2.966, 6.843], [3.316, 0.176, 1.036], [0.197, 11.041, 2.653], [9.921, 0.019, 5.788], [0.946, 9.058, 0.182], [7.01, 2.178, 6.222], [6.652, 1.596, 0.781], [6.073, 4.499, 9.377], [0.431, 2.634, 0.142], [6.896, 6.831, 2.907], [8.815, 4.403, 0.992], [5.055, 10.719, 6.409], [10.651, 5.349, 9.61]], "La": [[0.753, 5.817, 5.759], [8.291, 5.313, 6.696], [3.872, 3.853, 1.013], [2.862, 5.78, 9.106], [3.214, 8.017, 2.934], [5.044, 7.326, 6.513], [1.549, 0.37, 8.482]], "N": [[1.267, 4.632, 10.739], [10.731, 9.66, 9.779], [8.023, 2.633, 1.989], [7.512, 10.858, 1.526], [6.561, 9.316, 6.804], [10.042, 1.176, 3.874], [6.999, 7.65, 0.963], [10.282, 9.484, 1.537], [0.481, 9.418, 4.197], [5.357, 5.306, 3.044], [5.207, 3.303, 5.172], [6.06, 0.938, 7.701], [6.218, 0.696, 4.829], [5.316, 2.25, 2.204], [5.089, 10.984, 10.996], [8.771, 1.195, 6.998], [10.763, 3.694, 1.852], [2.433, 3.945, 6.03], [5.758, 2.706, 10.38], [9.329, 9.61, 7.124], [8.056, 3.412, 4.933], [3.388, 1.056, 5.867], [8.651, 10.116, 4.498]], "O": [[10.073, 6.009, 0.489], [3.247, 2.14, 8.66], [7.404, 3.455, 7.958], [2.109, 7.901, 10.077], [6.936, 6.766, 5.319], [3.942, 10.443, 8.284], [9.491, 7.008, 9.214], [3.108, 6.532, 5.034], [8.109, 5.146, 2.74], [8.614, 7.705, 3.601], [0.028, 6.19, 3.549], [4.352, 7.59, 8.667], [1.195, 9.383, 7.136], [1.831, 10.105, 1.743], [8.344, 0.946, 9.877], [7.565, 5.172, 10.663], [10.679, 0.871, 0.856], [5.587, 8.393, 3.162], [3.746, 9.307, 5.444], [4.675, 4.62, 7.858], [2.655, 5.456, 2.433], [0.715, 6.395, 8.197], [2.333, 10.464, 10.459], [1.844, 0.642, 3.736], [9.717, 3.56, 10.439], [4.059, 8.701, 0.79], [6.84, 6.344, 8.436], [9.797, 7.127, 6.294], [7.808, 9.339, 9.846], [4.306, 10.754, 2.708], [11.093, 3.708, 4.984], [0.698, 0.796, 6.209], [10.047, 4.269, 7.965], [1.038, 7.588, 1.649], [4.609, 5.287, 10.522], [2.349, 1.92, 0.642], [0.067, 1.876, 9.307], [2.886, 2.971, 3.506]], "Zr": [[7.757, 10.556, 8.129], [7.676, 7.243, 10.108], [4.865, 1.141, 9.333], [0.748, 5.503, 1.625], [3.817, 9.055, 9.855], [6.581, 3.684, 3.391], [8.225, 8.48, 5.625], [4.375, 1.355, 3.891], [9.266, 2.422, 8.664], [10.734, 8.393, 8.097], [1.509, 2.343, 4.977], [9.264, 10.505, 0.043], [5.979, 9.388, 1.392], [9.701, 3.168, 3.63], [3.702, 4.746, 4.227], [1.957, 10.269, 5.404], [7.879, 0.483, 3.438]]}}, "run_times": ["melt and quench on the learned potential PET-MAD-S 1.6 (with VASP's single points, to correct its pressure), 6 runs (99 to 102 atoms): 7,377 to 8,803 s each on 4 vCPUs (AMD EPYC).", "r²SCAN+rVV10 relaxation in VASP, 6 runs (99 to 102 atoms): 685 to 5,084 s each on 16 vCPUs (AMD EPYC).", "r²SCAN response to a field in VASP, 4 runs (99 to 102 atoms): 2,117 to 4,347 s each on 16 vCPUs (AMD EPYC, Intel Xeon).", "r²SCAN+rVV10 force constants in VASP, 4 runs (99 to 102 atoms): 835 to 1,243 s each on 16 vCPUs (AMD EPYC, Intel Xeon).", "r²SCAN+rVV10 elastic constants in VASP, 6 runs (99 to 102 atoms): 977 to 2,740 s each on 16 vCPUs (AMD EPYC).", "HSE06 levels in VASP, 4 runs (99 to 102 atoms): 394 to 688 s each on 16 vCPUs (AMD EPYC).", "r²SCAN optical spectrum in VASP, 4 runs (99 to 102 atoms): 1,211 to 1,497 s each on 16 vCPUs (AMD EPYC)."]}